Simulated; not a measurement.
{"formula": "NaCa2Al2(PO4)2(OH)F4·2H2O", "space_group": "P2_1/m", "property": "lattice thermal conductivity", "of": {"temperature_K": 600}, "method": {"name": "the phonons' Boltzmann equation with three-phonon, four-phonon and isotope scattering, and wave-like tunnelling between branches, on forces from r²SCAN", "program": "The DFT code, phono3py 4.13 and FourPhonon 1.3, with our own scripts for the force constants", "known_error": "In our test of r²SCAN near 300 K on 7 crystals with such strongly damped phonons, it was typically a factor of 1.4 from the measured value, and mostly too low. None of those was a metal or a magnet, or held hydrogen."}, "notes": ["The conductivity is a mean over directions, for the perfect lattice as it is at 0 K, whether or not that survives to this temperature.", "The force constants were fitted to the forces in 70 randomly displaced supercells, with Born charges found by perturbation theory with r²SCAN.", "The strongest bonds set the cubic forces' share, which says little of a loosely held atom.", "The carriers' medians are weighted by the heat that each mode carries, and that of the free path needn't be the product of the other two. These medians follow whichever modes still carry the heat, so more scattering can raise them.", "Branches are counted from the lowest at each wavevector.", "The phonons' mesh has 63 wavevectors, and a listed mode's share of the heat is that of all its equivalent wavevectors together. The modes nearest Γ also stand for the longer waves that the mesh misses, so their shares, and those of the lowest frequencies, depend on the mesh.", "Tunnelling between branches is in the conductivity, and is left out of the shares of the heat and of the medians.", "Hydrogen's zero-point motion is large, and its effect on the force constants is left out. In our test, r²SCAN gave LiH 1.5 times its measured conductivity, and NaH 3 times a pressed pellet's.", "An element's sites are numbered in the order in which the structure lists them.", "Wavevectors q are in the reciprocal axes of the conventional cell.", "The remaining notes are on the crystal's structure and ground state.", "The gap in r²SCAN is typically 20 to 30% too narrow, by our tests."], "caution": "Some of these results are doubtful; see the notes after them.", "structure": {"cell": {"a": 5.434, "b": 10.684, "c": 9.465, "beta": 105.44}, "sites": [["Na", "2e", 0.2077, 0.25, 0.1886], ["Ca", "4f", 0.2415, 0.5828, 0.645], ["Al", "4f", 0.2257, 0.5938, 0.2418], ["H", "2e", 0.9642, 0.25, 0.6416], ["H", "4f", 0.1729, 0.5184, 0.9387], ["H", "4f", 0.2268, 0.1214, 0.895], ["P", "2e", 0.3697, 0.25, 0.5448], ["P", "2e", 0.6417, 0.25, 0.0097], ["O", "2e", 0.0816, 0.25, 0.4724], ["O", "2e", 0.3517, 0.25, 0.9741], ["O", "2e", 0.5219, 0.25, 0.4291], ["O", "2e", 0.7646, 0.25, 0.1763], ["O", "2e", 0.8977, 0.25, 0.728], ["O", "4f", 0.1326, 0.0421, 0.8558], ["O", "4f", 0.2612, 0.6337, 0.0565], ["O", "4f", 0.4414, 0.1317, 0.6443], ["F", "4f", 0.1401, 0.5317, 0.4035], ["F", "4f", 0.3396, 0.0587, 0.214]], "relaxed_in": "r²SCAN", "starting_structure": "a measured one from the Crystallography Open Database"}, "values": {"conductivity_W_per_m_K": 1.8, "conductivity_by_axis_W_per_m_K": {"a": 1.9, "b": 1.8, "c": 1.5}, "isotopically_pure_conductivity_W_per_m_K": 1.8, "conductivity_in_100_nm_grains_W_per_m_K": 1.7, "conductivity_by_axis_within_one_100_nm_grain_W_per_m_K": {"a": 1.7, "b": 1.8, "c": 1.5}, "frequency_below_which_heat_is_carried_in_100_nm_grains_cm-1": {"50%": 70, "90%": 249}, "percent_of_heat_by_the_lowest_three_branches_in_100_nm_grains": 64, "lattice_thermal_diffusivity_mm2_per_s": 0.52, "isochoric_heat_capacity_MJ_per_m3_K": 3.4, "heat_carriers": {"median_free_path_nm": 6.6, "median_speed_km_per_s": 3.3, "median_lifetime_ps": 2.1, "percent_of_heat_capacity_that_carries_half_the_heat": 0.56}, "frequency_below_which_heat_is_carried_cm-1": {"50%": 66, "90%": 227}, "percent_of_heat_by_frequency_cm-1": {"0 to 50": 22, "50 to 100": 52, "100 to 150": 10, "150 to 200": 4, "200 to 250": 3, "250 to 300": 2, "300 to 350": 1, "350 to 400": 1, "over 400": 5}, "percent_of_heat_by_branch": {"1": 28, "2": 30, "3": 9, "4": 5, "5": 3, "6": 1, "7 to 162": 24}, "modes_that_carry_the_most_heat": [{"branch": 2, "at": "q = (1/7, 0, 0)", "equivalent_wavevectors": 2, "frequency_cm-1": 35, "speed_km_per_s": 3.7, "lifetime_ps": 12, "percent_of_heat": 6.2}, {"branch": 3, "at": "q = (1/7, 0, 0)", "equivalent_wavevectors": 2, "frequency_cm-1": 58, "speed_km_per_s": 6.1, "lifetime_ps": 4.3, "percent_of_heat": 6.1}, {"branch": 1, "at": "q = (1/7, 1/3, 0)", "equivalent_wavevectors": 4, "frequency_cm-1": 53, "speed_km_per_s": 3.5, "lifetime_ps": 4.0, "percent_of_heat": 4.0}, {"branch": 2, "at": "q = (0, 1/3, 0)", "equivalent_wavevectors": 2, "frequency_cm-1": 43, "speed_km_per_s": 4.1, "lifetime_ps": 4.6, "percent_of_heat": 3.9}, {"branch": 2, "at": "q = (1/7, 1/3, 0)", "equivalent_wavevectors": 4, "frequency_cm-1": 53, "speed_km_per_s": 3.6, "lifetime_ps": 3.6, "percent_of_heat": 3.7}, {"branch": 1, "at": "q = (0, 0, 1/3)", "equivalent_wavevectors": 2, "frequency_cm-1": 45, "speed_km_per_s": 3.2, "lifetime_ps": 5.6, "percent_of_heat": 3.2}, {"branch": 2, "at": "q = (0, 0, 1/3)", "equivalent_wavevectors": 2, "frequency_cm-1": 50, "speed_km_per_s": 3.9, "lifetime_ps": 3.7, "percent_of_heat": 3.2}, {"branch": 1, "at": "q = (1/7, 0, −1/3)", "equivalent_wavevectors": 2, "frequency_cm-1": 50, "speed_km_per_s": 3.6, "lifetime_ps": 3.9, "percent_of_heat": 2.7}], "heat_capacity_weighted_anharmonic_linewidth_percent_of_frequency": 5.4, "that_linewidth_without_four_phonon_scattering_percent": 3.4, "cubic_forces_at_classical_thermal_displacements_percent_of_harmonic": 21, "four_phonon_percent_of_heat_carrying_phonons_scattering": 13, "tunnelling_percent_of_conductivity": 46}, "ground_state": {"method": "r²SCAN", "program": "dft", "energy_above_hull_meV_per_atom": 0, "magnetic_order": "none"}, "notes_on_the_results": {"notes": ["The conductivity would be 9% higher without four-phonon scattering, and unchanged in the relaxation-time approximation.", "Our own correction for the longest sound waves, which phono3py's mesh samples poorly, gives 12% of the conductivity.", "The grains' walls are taken to scatter every phonon. The conductivity in grains includes 0.82 W/(m K) of tunnelling, which was calculated again with the walls' scattering added to the modes' widths. The values by axis within one grain include tunnelling.", "Tunnelling isn't calculated again for the mean values without four-phonon scattering and with one isotope of each element, but is held at 0.82 W/(m K).", "By the fitted force constants, the lowest optical mode at Γ is 90 cm⁻¹, with 51% of its kinetic energy on O (20% on O7 and 11% on O2), 19% on Na and 11% on P (11% on P2); and the lowest mode of the waves that double the cell, at q = (0, 1/2, 0), is 57 cm⁻¹, moving the atoms mostly along a, with 37% of its kinetic energy on O, 17% on F, 16% on Ca, 13% on P and 12% on Al. A mode can be low because its atoms are heavy, so these shares needn't show which atom is held most loosely.", "At 600 K its phonons are strongly damped. Heat then also shifts their frequencies, which is left out, and can change the value by a third or more.", "A separate calculation of its harmonic spectrum, by frozen waves, found no imaginary mode at its own wavevectors."]}, "run_times": {"this_property": ["Drawing of randomly displaced supercells: 9 s on 4 vCPUs (AMD EPYC).", "r²SCAN single point, 74 runs: from 8 s (162 atoms, 1 k-point) to 87 s (216 atoms, 3 k-points) on 16 vCPUs, summing to 36 min.", "r²SCAN DFPT permittivity and Born charges with their ground state (54 atoms, 24 k-points, further k-points of its own for the field's response): 33 s on 16 vCPUs (AMD EPYC).", "phono3py and FourPhonon, phonon Boltzmann transport with three-phonon scattering and randomly sampled four-phonon processes, after a fit of force constants to given forces (54 atoms, 63 three-phonon q-points): 35 min on 16 vCPUs (AMD EPYC).", "Together these used 19 vCPU-hours."]}}